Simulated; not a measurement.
{"formula": "Sn2TaNbTe4", "space_group": "P-6m2", "property": "band gap", "method": {"name": "HSE06, without phonons or spin–orbit coupling, but for the values that name the coupling", "program": "dft", "known_error": "In our tests HSE06 closed several narrow gaps, of up to 0.3 eV, and an optical one of 0.75 eV. A zero can also be false where the real crystal has a lower symmetry."}, "notes": ["The calculation keeps the crystal's symmetry, so it could miss a gap that needs orbitals or charges to order, or atoms to pair."], "values": {"band_gap_eV": 0.0, "band_gap_with_spin_orbit_eV": 0.0}, "structure": {"cell": {"a": 3.616, "c": 19.793}, "sites": [["Sn", "2g", 0, 0, 0.2513], ["Ta", "1c", "1/3", "2/3", 0], ["Nb", "1f", "2/3", "1/3", 0.5], ["Te", "2g", 0, 0, 0.0918], ["Te", "2g", 0, 0, 0.408]], "relaxed_in": "r²SCAN+rVV10", "starting_structure": "a calculated one from the Open Quantum Materials Database"}, "ground_state": {"method": "r²SCAN+rVV10", "program": "dft", "energy_above_hull_meV_per_atom": 112, "band_gap_eV": 0.0, "band_gap_with_spin_orbit_eV": 0.0, "magnetic_order": "none"}, "notes_on_the_results": {"notes": ["When HSE06 is made self-consistent with spin–orbit coupling, there is still no gap."]}, "run_times": {"this_property": ["HSE06 single point with band energies (8 atoms, 128 k-points, bands at 5 k-points): 2.1 min on 16 vCPUs (Intel Xeon).", "HSE06 single point (8 atoms, 128 k-points): 33 s on 16 vCPUs (Intel Xeon).", "r²SCAN+SOC single point with band energies (8 atoms, 162 k-points, with a search for the band edges over many further k-points): 15 s on 16 vCPUs (Intel Xeon).", "HSE06+SOC single point with band energies (8 atoms, 128 k-points, bands at 3 k-points): 8.1 min on 32 vCPUs (Intel Xeon).", "r²SCAN single point, 2 runs (8 atoms): 11 s (98 k-points) and 31 s (588 k-points) on 4 vCPUs (Intel Xeon).", "r²SCAN single point with band energies (8 atoms, 242 k-points, bands at 111 k-points): 22 s on 16 vCPUs (Intel Xeon).", "Together these used 5.3 vCPU-hours."]}}